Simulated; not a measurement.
{"formula": "CsMnIn2Cl5", "space_group": "I4/mcm", "property": "relaxed structure and formation energy", "method": {"name": "r²SCAN+U+rVV10 (U = 1.7 eV on Mn)", "program": "dft", "known_error": "On oxides and halides with a U in our tests, it missed measured formation enthalpies by 0.03 eV per atom and volumes by 2% on average. Its competing phases and elements may have used any of our builds. Put on one zero, their energies agreed within 0.13 meV per atom in nine of ten, but about one magnetic run in fifty ended in another state."}, "notes": ["A learned potential took the relaxation's first steps, and DFT finished it. No distortion of lower symmetry was looked for, except any that an order of spins or orbitals brings, so the crystal may be unstable against one.", "The hull is built from a list of measured and predicted phases of these elements, in the same method. Most of those were relaxed by a learned potential and then loosely by DFT, which in a few left the potential's cell as it was.", "The energies of the metals with a U, and of O₂, F₂ and Cl₂, each have a shift that is fitted to measured formation enthalpies.", "A label such as Cl1 counts that element's sites, in the structure's order.", "The formation energy is relative to bcc Cs, Mn's fitted energy, fcc In and Cl₂'s fitted energy.", "Our list of phases has no other structure of this formula, so none was compared.", "In our tests on five chlorides and bromides, the gap in r²SCAN with a U was up to 1.5 eV too narrow.", "r²SCAN+U+rVV10 can choose the wrong magnetic order, or give one to a crystal that really has none."], "structure": {"cell": {"a": 8.435, "c": 14.776}, "sites": [["Cs", "4a", 0, 0, 0.25], ["Mn", "4b", 0, 0.5, 0.25], ["In", "8h", 0.1647, 0.6647, 0], ["Cl", "4c", 0, 0, 0], ["Cl", "16l", 0.1548, 0.6548, 0.3499]], "relaxed_in": "r²SCAN+U+rVV10 (U = 1.7 eV on Mn)", "before_relaxation": {"source": "a calculated one from the Alexandria database", "space_group": "I4/mcm", "cell": {"a": 8.734, "c": 14.957}, "sites": [["Cs", "4a", 0, 0, 0.25], ["Mn", "4b", 0, 0.5, 0.25], ["In", "8h", 0.175, 0.675, 0], ["Cl", "4c", 0, 0, 0], ["Cl", "16l", 0.1479, 0.6479, 0.3488]]}}, "values": {"formation_energy_eV_per_atom": -1.472, "energy_above_hull_meV_per_atom": 53, "band_gap_eV": 2.84, "gap_is_direct": true, "least_direct_gap_eV": 2.84, "density_g_per_cm3": 3.76, "volume_Å3_per_atom": 29.2, "magnetic_order": "antiferromagnetic", "kind_of_order_is_decided_in_this_method": true, "net_moment_μB_per_formula_unit": 0.0, "dimensions_of_bonding": 3, "is_polar": false, "nearest_neighbours_Å": {"Mn–Cl": 2.36, "In–Cl": 3.09, "Cs–Cl": 3.52}, "neighbours": {"Cs": "10 Cl (8 at 3.52 and 2 at 3.69 Å)", "Mn": "4 Cl at 2.36 Å [MnCl₄ tetrahedron, angles 103 to 113°]", "In": "8 Cl (2 at 3.09, 2 at 3.15 and 4 at 3.49 Å)", "Cl1": "4 In at 3.15 Å and 2 Cs at 3.69 Å", "Cl2": "1 Mn at 2.36 Å, 3 In (1 at 3.09 and 2 at 3.49 Å) and 2 Cs at 3.52 Å"}, "shortest_distances_of_other_pairs_Å": {"In–In": 3.93}, "lowest_mixture_of_other_formulas": [{"formula": "CsMnCl3", "space_group": "R-3m", "share_of_atoms": 0.556, "formation_energy_eV_per_atom": -1.982, "structure_is_from": "the Materials Project"}, {"formula": "In7Cl9", "space_group": "Pa-3", "share_of_atoms": 0.395, "formation_energy_eV_per_atom": -1.074, "structure_is_from": "the Materials Project"}, {"formula": "In", "share_of_atoms": 0.049}], "energy_above_that_mixture_meV_per_atom": 53}, "notes_on_the_results": {"notes": ["Through its 4 Cl, Mn shares edges with 4 In, and corners with 4 In. Through its 8 Cl, In shares faces with 5 In, edges with 2 Mn, and corners with 2 Mn and 2 In. That count leaves out Cs.", "Occupations of the d shells' natural orbitals, out of 1 for each spin, with U = 1.7 eV on Mn: Mn, majority 1.00 × 2, 0.99 × 3 and minority 0.08 × 2, 0.07, 0.04 × 2.", "The band gap is direct, at the zone-boundary point k = (0, 0, 1). Here k is in the reciprocal axes of the conventional cell."]}, "run_times": {"relaxation_and_ground_state": ["The learned potential PET-OMat, first guess at the structure, which DFT may not use (18 atoms): 12 s on 4 vCPUs (AMD EPYC).", "r²SCAN+U+rVV10 single point, 4 runs (18 atoms, spin-polarised): from 20 s (16 k-points, light settings) to 24 s (32 k-points, light settings) on 4 vCPUs (Intel Xeon), summing to 87 s.", "r²SCAN+U+rVV10 single point, 5 runs (36 atoms, spin-polarised, light settings): from 11 s (16 k-points) to 17 s (8 k-points) on 16 vCPUs (Intel Xeon), summing to 72 s.", "r²SCAN+U+rVV10 relaxation, 3 runs (18 atoms, spin-polarised): from 17 s to 36 s (both of those: 75 k-points, 2 steps) on 16 vCPUs (Intel Xeon), summing to 74 s.", "r²SCAN+U+rVV10 single point with band energies, 3 runs (18 atoms, 75 k-points, spin-polarised): from 9 s (bands at 11 k-points) to 42 s (bands at 38 k-points) on 16 vCPUs, summing to 71 s.", "Together these used 64 vCPU-minutes."]}}